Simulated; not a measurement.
{"formula": "MnRu6Ga5", "space_group": "Cmmm", "property": "electric field gradients and quadrupole couplings", "method": {"name": "r²SCAN", "program": "dft", "known_error": "In our tests on 74 crystals, none a known magnet or with a U, 83 quadrupole couplings lay typically 10% from the measured ones, but small ones can be far off, and in four salts with nearly degenerate d orbitals Fe's Mössbauer splittings were mostly 1.6 to 3 times too large."}, "notes": ["The gradients are for atoms at rest. Vzz is the tensor's principal value of largest size. A coupling is the size of eQVzz/h, for the isotope's tabulated quadrupole moment Q (Stone, IAEA, INDC(NDS)-0833, 2021). A site's number counts its element's sites in the structure's order.", "The gradients are those of the magnetic state, whose order, uneven filling of the orbitals or slight distortion can give a site a gradient or an asymmetry that the structure's symmetry forbids. Where it makes a site's atoms differ, the largest is given. An NQR line leaves out the hyperfine field of that order, which would split it.", "The remaining notes are on the crystal's structure and ground state.", "r²SCAN can give a metal moments that are too large, or that the real one lacks, and can choose the wrong order."], "caution": "Some of these results are doubtful; see the notes after them.", "structure": {"cell": {"a": 4.23, "b": 12.697, "c": 5.992}, "sites": [["Mn", "2a", 0, 0, 0], ["Ru", "4l", 0, 0.5, 0.251], ["Ru", "8n", 0, 0.1669, 0.2499], ["Ga", "2d", 0, 0, 0.5], ["Ga", "4i", 0, 0.3365, 0], ["Ga", "4j", 0, 0.3345, 0.5]], "relaxed_in": "r²SCAN", "starting_structure": "a calculated one from the Alexandria database"}, "values": {"sites": {"Mn": {"Vzz_1e21_V_per_m2": null}, "Ru1": {"Vzz_1e21_V_per_m2": 2.18, "asymmetry": 0.7, "isotope": "101Ru", "quadrupole_coupling_size_MHz": 24.2, "highest_NQR_line_MHz": 6.74}, "Ru2": {"Vzz_1e21_V_per_m2": 1.8, "asymmetry": 0.61, "isotope": "101Ru", "quadrupole_coupling_size_MHz": 20.0, "highest_NQR_line_MHz": 5.65}, "Ga1": {"Vzz_1e21_V_per_m2": -1.88, "asymmetry": 0.11, "Vzz_axis": "along c", "isotope": "69Ga", "quadrupole_coupling_size_MHz": 7.76, "highest_NQR_line_MHz": 3.89}, "Ga2": {"Vzz_1e21_V_per_m2": 0.93, "asymmetry": 0.41, "Vzz_axis": "along c", "isotope": "69Ga", "quadrupole_coupling_size_MHz": 3.85, "highest_NQR_line_MHz": 1.98}, "Ga3": {"Vzz_1e21_V_per_m2": 0.11, "asymmetry": 0.51, "Vzz_axis": "along b", "isotope": "69Ga", "quadrupole_coupling_size_MHz": 0.438, "highest_NQR_line_MHz": 0.229}}}, "ground_state": {"method": "r²SCAN", "program": "dft", "energy_above_hull_meV_per_atom": 0, "magnetic_order": "antiferromagnetic"}, "notes_on_the_results": {"notes": ["In 10²¹ V/m², Vzz comes out as +0.22 (asymmetry 0.15) at Mn. That isn't given as a value, since it changes much with the k-points.", "At Ga3, a coarser mesh of k-points changes the gradient by 7%.", "By Löwdin's projections, Ga1's p orbital along the axis of Vzz holds 0.84 electrons, and the two across it 0.72 each on average; Ga2's p orbital along the axis of Vzz holds 0.72 electrons, and the two across it 0.77 each on average; Ga3's p orbital along the axis of Vzz holds 0.74 electrons, and the two across it 0.73 each on average. These counts move charge from anions to cations, so they compare only between sites with like neighbours, and to about 0.03 electron. In our tests an imbalance of under 0.2 electron followed the gradient poorly.", "At Ru1 and Ru2, a coarser mesh of k-points may change the gradient by up to a quarter, or by 0.04 × 10²¹ V/m² where it is small."]}, "run_times": {"this_property": ["r²SCAN single point with electric field gradients, 2 runs (24 atoms, spin-polarised): 72 s (280 k-points) and 3.0 min (576 k-points) on 16 vCPUs (AMD EPYC).", "r²SCAN single point (24 atoms, 280 k-points, spin-polarised): 95 s on 16 vCPUs (AMD EPYC).", "Together these used 93 vCPU-minutes."]}}